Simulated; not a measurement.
{"formula": "BaPr2In2O7", "space_group": "P4_2/mnm", "property": "electric field gradients and quadrupole couplings", "method": {"name": "r²SCAN", "program": "our DFT code", "known_error": "In our tests on 74 crystals, 83 quadrupole couplings of various elements lay typically 10% from the measured ones, and within 25% four times in five, though small ones can be far off."}, "notes": ["The gradients are for atoms at rest. Vzz is the tensor's principal value of largest size. A coupling is the size of eQVzz/h, for the isotope's tabulated quadrupole moment Q (Stone, IAEA, INDC(NDS)-0833, 2021). A site's number counts its element's sites in the structure's order.", "Spin–orbit coupling is left out, which can move the gradients at and beside In. In our tests it moved some heavy elements' by next to nothing, and Bi's in Bi₂Se₃ by over half.", "Any hyperfine field from the 4f moments of Pr is left out.", "The remaining notes are on the crystal's structure and ground state.", "Pr is calculated as trivalent, with its 4f electrons held in the core, so their moment and levels are left out. Its PAW file is pslibrary's, regenerated with an added f projector that was set by agreement with VASP.", "Pr's filled 4f level can really lie above the anions' bands, and narrow the gap greatly.", "The gap in r²SCAN is usually too narrow, unless a real 4f level lies inside it."], "structure": {"cell": {"a": 5.926, "c": 20.67}, "sites": [["Ba", "4f", 0.241, 0.241, 0], ["Pr", "8j", 0.2237, 0.2237, 0.1847], ["In", "8j", 0.2417, 0.2417, 0.398], ["O", "4e", 0, 0, 0.0913], ["O", "4e", 0, 0, 0.366], ["O", "4g", 0.2971, 0.7029, 0], ["O", "8h", 0, 0.5, 0.1153], ["O", "8j", 0.3165, 0.3165, 0.2898]], "relaxed_in": "r²SCAN", "starting_structure": "a calculated one from the Materials Project"}, "values": {"sites": {"Ba": {"Vzz_1e21_V_per_m2": -13.9, "asymmetry": 0.38, "isotope": "137Ba", "quadrupole_coupling_size_MHz": 79.5, "highest_NQR_line_MHz": 40.7}, "Pr": {"Vzz_1e21_V_per_m2": null}, "In": {"Vzz_1e21_V_per_m2": 4.45, "asymmetry": 0.48, "Vzz_axis": "towards a neighbouring O", "isotope": "115In", "quadrupole_coupling_size_MHz": 83.1, "highest_NQR_line_MHz": 13.6}, "O1": {"Vzz_1e21_V_per_m2": 5.62, "asymmetry": 0.17, "isotope": "17O", "quadrupole_coupling_size_MHz": 3.48, "highest_NQR_line_MHz": 1.04}, "O2": {"Vzz_1e21_V_per_m2": 4.5, "asymmetry": 0.17, "isotope": "17O", "quadrupole_coupling_size_MHz": 2.79, "highest_NQR_line_MHz": 0.832}, "O3": {"Vzz_1e21_V_per_m2": 7.62, "asymmetry": 0.09, "isotope": "17O", "quadrupole_coupling_size_MHz": 4.72, "highest_NQR_line_MHz": 1.41}, "O4": {"Vzz_1e21_V_per_m2": 4.82, "asymmetry": 0.11, "isotope": "17O", "quadrupole_coupling_size_MHz": 2.99, "highest_NQR_line_MHz": 0.894}, "O5": {"Vzz_1e21_V_per_m2": -1.27, "asymmetry": 0.05, "isotope": "17O", "quadrupole_coupling_size_MHz": 0.784, "highest_NQR_line_MHz": 0.235}}}, "ground_state": {"method": "r²SCAN", "program": "our DFT code", "energy_above_hull_meV_per_atom": 0, "magnetic_order_without_4f_moments": "none"}, "notes_on_the_results": {"notes": ["In 10²¹ V/m², Vzz comes out as +8.61 (asymmetry 0.60) at Pr. That isn't given as a value, since the 4f electrons are frozen as a round shell, which leaves out their own gradient.", "By Löwdin's projections, In's p orbital along the axis of Vzz holds 0.43 electrons, and the two across it 0.43 each on average. These counts move charge from anions to cations, so they compare only between sites with like neighbours, and to about 0.03 electron. In our tests an imbalance of under 0.2 electron followed the gradient poorly."]}, "run_times": {"this_property": ["Our DFT code, r²SCAN single point with electric field gradients (48 atoms, 50 k-points): 24 s on 16 vCPUs (AMD EPYC).", "Our DFT code, r²SCAN single point (48 atoms, 50 k-points): 37 s on 16 vCPUs (AMD EPYC).", "Together these used 16 vCPU-minutes."]}}